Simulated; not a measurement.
{"formula": "YSc2Mg6", "space_group": "P6/mmm", "property": "optical response and colour of a metal", "method": {"name": "r²SCAN", "program": "dft", "known_error": "In our tests on 21 metals, its reflectance near 633 nm missed the measured one by 4 percentage points in the median, but by 19 to 28 in copper, TiN and AuAl₂, and in an earlier test by 38 in VN."}, "notes": ["The spectrum is that of independent particles, without local fields or spin–orbit coupling. The free electrons' damping isn't calculated, but taken as 0.1 eV. The transitions between bands are smeared by 0.1 eV, and their lifetimes, which would smooth peaks and dips, are left out.", "A reflectance is a flat surface's at normal incidence, and the colour is that of its mirror reflection in daylight. They and ε are means over polarisations. The film is free-standing and has that mean ε, and the sunlight is AM1.5G. The sphere is far smaller than the wavelength, and a value for a range is a mean over photon energy.", "The lowest plasmon is taken as the first energy at which ε₁ rises through zero with an ε₂ under 2, or under 5 if that zero is sharp. The strongest peak of energy loss can lie far higher. Over 8 eV ε₁ often grazes zero, so the plasmon can be many eV wide, and another zero could have counted. Its energy hasn't been tested against measurement."], "values": {"unscreened_plasma_energy_of_free_electrons_eV": 4.28, "least_unscreened_plasma_energy_over_polarisations_eV": 3.72, "polarisation_of_plasmon_and_onset": "along c", "lowest_plasmon_eV": 11.83, "interband_onset_eV": null, "reflectance_percent": {"450 nm": 51, "550 nm": 63, "633 nm": 68, "650 nm": 67}, "permittivity_at_633_nm": {"ε1": -11, "ε2": 14}, "interband_ε2": {"0.5 eV": 60, "0.75 eV": 53, "1 eV": 35, "1.25 eV": 22, "1.5 eV": 18, "2 eV": 13, "3 eV": 7.2, "5 eV": 5.4}, "plasmonic_quality_−ε1/ε2_at_633_nm": 0.79, "colour_CIELAB": {"L*": 84, "a*": 0, "b*": 10, "C*": 10}, "sunlight_absorbed_by_an_opaque_piece_percent": 34, "daylight_through_a_10_nm_film_percent": 37, "width_of_hyperbolic_range_eV": 0.0, "absorption_of_a_small_sphere_in_water_um2_per_um3": {"400 to 700 nm": 28, "700 to 1350 nm": 5.5}, "mean_interband_ε2_from_800_to_2500_nm": 37}, "structure": {"cell": {"a": 8.855, "c": 3.221}, "sites": [["Y", "1a", 0, 0, 0], ["Sc", "2c", "1/3", "2/3", 0], ["Mg", "6k", 0.3381, 0, 0.5]], "relaxed_in": "r²SCAN", "starting_structure": "a calculated one from the Alexandria database"}, "ground_state": {"method": "r²SCAN", "program": "dft", "energy_above_hull_meV_per_atom": 40, "magnetic_order": "none"}, "notes_on_the_results": {"notes": ["The free electrons' plasma energy is 4.28 eV (3.7 across c and 5.2 along c). The plasmon is given for light polarised along c, where the crystal conducts best. That polarisation's ε₁ first rises through zero at 3.38 eV, but with an ε₂ of 5.0 that is too damped to count as a plasmon. The lowest zero that is sharp, or has little loss, is the plasmon at 11.83 eV.", "Up to 8 eV, the mean ε₂ of the transitions between bands has a local peak of 10 at 3.7 eV. For light polarised along c, the ε₂ of the transitions between bands is already over 1 at 0.3 eV, the lowest energy that is looked at, so no onset is given. A clear window, in which it stays under 1 just above the plasmon, is looked for only where the plasmon lies under 5 eV.", "At 633 nm, by axis, ε is −8.4 + 16i across c and −17 + 10i along c. Depending on the polarisation, it reflects 63% across c and 79% along c, a contrast of 17 points by the unrounded values.", "Between 0.5 and 5 eV, a small sphere of it in water absorbs with its most prominent peak at 3.10 eV, where its cross-section for each volume is 52 μm² per μm³ and ε is −2.8 + 4.0i for the polarisation that absorbs most. By 5 eV that cross-section has risen further, to 91. The sphere's plasmon needs ε₁ near −3.5 and a small ε₂.", "From 3.46 eV to 3.73 eV, ε₁ is negative for one polarisation and positive for another, and that is the widest of several such stretches. But to count as hyperbolic it has to be larger in size than ε₂ in both, and no such range is 0.05 eV wide. Within that stretch it comes nearest at 3.57 eV, where ε is −1.0 + 11i across c and 0.61 + 7.3i along c."]}, "run_times": {"this_property": ["r²SCAN single point with independent-particle optics (9 atoms, 350 k-points, 126 bands, k·p interpolation between the k-points): 59 s on 4 vCPUs (AMD EPYC)."]}}